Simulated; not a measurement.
{"formula": "TlSe", "space_group": "I4/mcm", "property": "electronic permittivity and Born charges", "method": {"name": "HSE06 perturbation theory, with the ions held, on the structure from r²SCAN+rVV10", "program": "dft", "known_error": "In our tests of HSE06 on 19 crystals without moments, the electronic permittivity was typically 2% from the measured one, and at worst 35% too low."}, "notes": ["The structure's stability wasn't tested in HSE06.", "The values leave out spin–orbit coupling."], "caution": "Some of these results are doubtful; see the notes after them.", "structure": {"cell": {"a": 8.022, "c": 7.028}, "sites": [["Tl", "4a", 0, 0, 0.25], ["Tl", "4b", 0, 0.5, 0.25], ["Se", "8h", 0.1802, 0.6802, 0]], "relaxed_in": "r²SCAN+rVV10", "starting_structure": "a measured one from the Crystallography Open Database"}, "values": {"electronic_permittivity": null, "refractive_index": null, "principal_refractive_indices": null, "birefringence": null, "reflectance_below_the_gap": null, "electronic_polarisability_Å3_per_formula_unit": null, "electronic_permittivity_tensor": null, "born_charges_e": null}, "ground_state": {"method": "r²SCAN+rVV10", "program": "dft", "energy_above_hull_meV_per_atom": 0, "magnetic_order": "none"}, "notes_on_the_results": {"notes": ["Those differ slightly, which adds to the error of any difference between the runs, and can by itself fail a check.", "The numbers that follow are only as calculated, and are too unsure to count as results. The response to a field didn't converge with the k-points of our usual mesh, and no finer one was run.", "Electronic permittivity ε∞, with the ions held: 8.66 in the plane of a and b and 10.76 along c, with a mean of 9.36. Well below the gap and above the vibrations, the mean gives a refractive index of 3.060, and the birefringence is 0.338, with the higher index for a field along c.", "Born charges in e, as means over directions: Tl1 +2.36, Tl2 +3.27 (principal values +2.63, +2.63 and +4.55), Se −2.81 (principal values −3.34, −2.67 and −2.43).", "Where the gap without exact exchange is narrow or closed, as it is here, HSE06's electronic permittivity can be far off.", "The remaining notes are on the crystal's structure and ground state.", "Learned potentials relaxed some other structures of this formula and put them higher, and DFT didn't calculate them, so one may still be lower.", "In r²SCAN+rVV10, a gap as narrow as this crystal's is often half the real one, or less."]}, "run_times": {"this_property": ["HSE06 single point (8 atoms, 32 k-points): 17 s on 16 vCPUs (Intel Xeon).", "HSE06 DFPT permittivity and Born charges with their ground state (8 atoms, 32 k-points): 5.6 min on 16 vCPUs (AMD EPYC).", "r²SCAN DFPT permittivity and Born charges with their ground state (8 atoms, 32 k-points): 1.9 min on 4 vCPUs (AMD EPYC).", "r²SCAN DFPT permittivity and Born charges with their ground state (8 atoms, 5×5×5 k-mesh, 7×7×7 k-mesh for the density and further k-points of its own for the field's response): 46 s on 16 vCPUs (AMD EPYC).", "Together these used 1.9 vCPU-hours."]}}